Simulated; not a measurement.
{"formula": "Ti3Nb3Ge2", "space_group": "R32", "property": "relaxed structure and formation energy", "method": {"name": "r²SCAN", "program": "dft", "known_error": "On alloys and other crystals with few anions or none in our tests, it missed measured formation enthalpies by 0.05 eV per atom and volumes by 1.5% on average. Its competing phases and elements may have used any of our builds. Put on one zero, their energies agreed within 0.13 meV per atom in nine of ten, but about one magnetic run in fifty ended in another state."}, "notes": ["A learned potential took the relaxation's first steps, and DFT finished it. No distortion of lower symmetry was looked for, except any that an order of spins or orbitals brings, so the crystal may be unstable against one.", "The hull is built from a list of measured and predicted phases of these elements, in the same method. Most of those were relaxed by a learned potential and then loosely by DFT, which in a few left the potential's cell as it was.", "In our tests the cohesive energies of 22 transition metals missed by 0.4 eV per atom on average, and a compound carries its elements' errors in proportion.", "The states at the Fermi level are averaged over about 0.1 eV.", "The formation energy is relative to ω-Ti (lower in r²SCAN than its usual form), bcc Nb and diamond Ge.", "Our list of phases has no other structure of this formula, so none was compared."], "caution": "Some of these results are doubtful; see the notes after them.", "values": {"formation_energy_eV_per_atom": -0.396, "energy_above_hull_meV_per_atom": 95, "cohesive_energy_eV_per_atom": 5.53, "band_gap_eV": 0.0, "states_at_fermi_level_per_eV_per_atom": 1.17, "unenhanced_sommerfeld_coefficient_mJ_per_K2_per_mol_of_atoms": 2.75, "density_g_per_cm3": 7.13, "volume_Å3_per_atom": 16.51, "magnetic_order": "ferromagnetic", "kind_of_order_is_decided_in_this_method": false, "net_moment_μB_per_formula_unit": 1.3, "dimensions_of_bonding": 3, "is_polar": false, "nearest_neighbours_Å": {"Ti–Nb": 2.55, "Ti–Ge": 2.83}, "neighbours": {"Ti": "6 Nb (2 at 2.55, 2 at 3.08 and 2 at 3.14 Å), 4 Ge (2 at 2.83 and 2 at 2.87 Å) and 4 Ti (2 at 3.10 and 2 at 3.18 Å)", "Nb": "6 Ti (2 at 2.55, 2 at 3.08 and 2 at 3.14 Å), 4 Ge (2 at 2.84 and 2 at 2.85 Å) and 4 Nb (2 at 3.09 and 2 at 3.13 Å)", "Ge": "6 Ti (3 at 2.83 and 3 at 2.87 Å) and 6 Nb (3 at 2.84 and 3 at 2.85 Å) [icosahedron]"}, "lowest_mixture_of_other_formulas": [{"formula": "Ti5Ge3", "space_group": "P6_3/mcm", "share_of_atoms": 0.5, "formation_energy_eV_per_atom": -0.75, "structure_is_from": "the Materials Project"}, {"formula": "Nb", "share_of_atoms": 0.312}, {"formula": "TiNbGe", "space_group": "P-62m", "share_of_atoms": 0.188, "formation_energy_eV_per_atom": -0.622, "structure_is_from": "OQMD"}], "energy_above_that_mixture_meV_per_atom": 95}, "structure": {"cell": {"a": 7.198, "c": 8.831}, "sites": [["Ti", "9d", 0.7452, 0, 0], ["Nb", "9e", 0.2478, 0, 0.5], ["Ge", "6c", 0, 0, 0.2493]], "relaxed_in": "r²SCAN", "before_relaxation": {"source": "a guess, made by putting other elements into another crystal's structure, and relaxing or resizing it with learned potentials", "space_group": "R32", "cell": {"a": 7.187, "c": 8.785}, "sites": [["Ti", "9d", 0.7485, 0, 0], ["Nb", "9e", 0.2491, 0, 0.5], ["Ge", "6c", 0, 0, 0.2482]]}}, "notes_on_the_results": {"notes": ["The relaxed crystal is itself among the listed phases, one built by analogy with a form of Ti₃Nb₃Sn₂.", "The magnetic order is undecided, since the lowest states are too close to rank with confidence. DFT often gives a metal weak moments that the real one lacks, so this one's may not be real."]}, "run_times": {"relaxation_and_ground_state": ["The learned potential PET-MAD, first guess at the structure, which DFT may not use (8 atoms): 7 s on 4 vCPUs (AMD EPYC).", "r²SCAN single point, 6 runs: from 8 s (8 atoms, 256 k-points, light settings) to 42 s (16 atoms, 128 k-points, spin-polarised, light settings) on 4 vCPUs, summing to 2.4 min.", "r²SCAN single point, 5 runs (spin-polarised): from 17 s (16 atoms, 128 k-points, light settings) to 57 s (16 atoms, 432 k-points) on 16 vCPUs (AMD EPYC), summing to 2.2 min.", "r²SCAN relaxation, 2 runs (spin-polarised): 14 s (8 atoms, 320 k-points, 5 steps) and 86 s (16 atoms, 432 k-points, 4 steps) on 16 vCPUs (AMD EPYC).", "r²SCAN single point with band energies (8 atoms, 864 k-points, bands at 182 k-points, spin-polarised): 24 s on 16 vCPUs (AMD EPYC).", "Together these used 79 vCPU-minutes."]}}